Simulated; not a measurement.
{"formula": "Sr2Mn2SnO8", "space_group": "C2/m", "property": "band gap", "method": {"name": "HSE06, without phonons or spin–orbit coupling, but for the values that name the coupling", "program": "dft", "known_error": "In our tests on 44 magnetic insulators of 3d metals, HSE06 missed the measured gap, mostly an edge of absorption, by 0.7 eV on average, and was usually too wide."}, "notes": ["Whether the gap is direct is judged in the zone of the magnetic cell, which is twice as large as the crystal's primitive cell and folds its bands.", "Excitations within a partly filled d shell can absorb light far below this gap.", "That is with the moments along c, and is only an estimate, since a magnet's band edges may be other states in the two methods.", "The remaining notes are on the crystal's structure and ground state.", "r²SCAN+U can choose the wrong magnetic order, or give one to a crystal that really has none."], "values": {"band_gap_eV": 3.33, "gap_type": "indirect", "least_direct_gap_eV": 3.4, "band_gap_with_spin_orbit_eV": 3.33, "sizes_of_the_largest_moments_within_atomic_spheres_μB": {"Mn": 2.65}}, "structure": {"cell": {"a": 11.716, "b": 5.927, "c": 5.321, "beta": 109.77}, "sites": [["Sr", "4i", 0.2775, 0, 0.3213], ["Mn", "4g", 0, 0.2605, 0], ["Sn", "2c", 0, 0, 0.5], ["O", "4i", 0.0936, 0, 0.9122], ["O", "4i", 0.405, 0, 0.0445], ["O", "8j", 0.0973, 0.2323, 0.368]], "relaxed_in": "r²SCAN+U (U = 1.7 eV on Mn)", "starting_structure": "a calculated one from the Open Quantum Materials Database"}, "ground_state": {"method": "r²SCAN+U", "program": "dft", "energy_above_hull_meV_per_atom": 53, "band_gap_eV": 2.08, "band_gap_with_spin_orbit_eV": 2.08, "magnetic_order": "antiferromagnetic"}, "notes_on_the_results": {"notes": ["Spin–orbit coupling doesn't change the gap in r²SCAN+U on this structure, and so is taken not to change HSE06's."]}, "run_times": {"this_property": ["HSE06 single point with band energies (26 atoms, 24 k-points, bands at 8 k-points, spin-polarised): 65 s on 16 vCPUs (AMD EPYC)."]}}